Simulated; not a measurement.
{"material": "amorphous SiO₂/largely crystalline HfO₂ with an oxide layer of 50% In and 50% Nb", "family": "dipole layers between amorphous silica and largely crystalline hafnia", "design": {"dopant": "Nb", "codopant": "In", "share": 50}, "added_cations_1e14_per_cm2": {"In": 3.63, "Nb": 3.63}, "method": "Learned potentials made this structure. NEP89 quenched the two films, and PET-MAD relaxed them, and then, with every mass set to 25 u, melted the middle of the stack at 5000 K, held it at 3200 K for 4.5 ps, cooled it to 1400 K in 9 ps and then to 100 K, and relaxed it. r²SCAN at 500 eV (PAW, Γ point, dipole correction) then relaxed it for up to 12 steps, towards 0.12 eV/Å. Atoms tagged 0 stayed where the potentials put them, and those tagged 2 moved as one body. The undoped stacks' and crystalline oxides' values were calculated beforehand in the DFT code, with the same PAW files. A threshold shift is the vacuum step of a blank, which is the same stack with a layer of HfO₂, less this stack's.", "check_against_measurements": "This method missed its check: for six elements, differences between mean shifts were 0.32 V off, where 0.25 was allowed and predicting no change gives 0.44. That supports a large change's direction, and not its size. The other quantities are unchecked. No measured shift was compared for In. No measured shift was compared for Nb.", "limits": "There is no silicon channel, gate metal or fixed charge, and the layer was put at the interface by hand. The potentials have no explicit long-range electrostatics. PET-MAD's energies favour large dipoles more than r²SCAN's do, so it probably exaggerates differences between layers. The slab's free faces can set its gap. The melt's height is fixed by an assumed volume for each oxide, which the added thickness mostly repeats.", "note": "This is one small glass. Its step scatters from glass to glass by 0.6 to 1.2 V, depending on the layer, so only the mean of many is a prediction. A state's shares are as the DFT code divides it among the atoms, and another division would give other shares.", "zero_of_the_shifts": "The blank only adds HfO₂ to HfO₂, which should shift nothing, yet its vacuum step lies 0.26 ± 0.05 V from that of the stack with no layer, for an unknown cause. So the zero of these shifts is unsure by about that much, and those from the blank were mostly more negative than the measured ones. This layer's mean shift is negative from the blank and positive from the stack with no layer, so the calculation doesn't show which way it moves a threshold.", "threshold_shift_of_all_cells_V": {"mean": -0.036, "standard_error": 0.068, "cells": 126, "mean_from_the_stack_with_no_layer": 0.229}, "r2SCAN": {"vacuum_step_hafnia_less_silica_eV": -2.034, "slab_gap_eV": 2.553, "highest_filled_state_shares": {"O": 0.96, "Si": 0.03, "Hf": 0.0, "In": 0.01, "Nb": 0.0}, "lowest_empty_state_shares": {"O": 0.45, "Si": 0.01, "Hf": 0.06, "In": 0.41, "Nb": 0.09}, "threshold_shift_V": 0.695, "largest_force_left_eV_per_angstrom": 0.077, "dopants": {"In": {"effective_coordination_number": 4.61, "oxygen_bond_angstrom": 2.127, "share_of_its_oxygens_on_Si": 0.39, "share_of_its_oxygens_on_Hf": 0.44}, "Nb": {"effective_coordination_number": 5.0, "oxygen_bond_angstrom": 1.939, "share_of_its_oxygens_on_Si": 0.21, "share_of_its_oxygens_on_Hf": 0.58}}, "Si_O_Si_bridges": 43, "oxygens_on_one_Si": 10, "O_O_bonds": 0}, "structure_from_the_learned_potentials": {"cell_angstrom": [10.5, 10.5, 30.0], "elements": "O Si O O O O Si O O O Si O O O Si O O Si O Si O Si O O O Si O Si Si O Si Si O O O O Si O O O O O Si O O O O O Si Si Si Si O O O O O O O O Si O O Si Si Si O O Si O Si O Hf O O O Hf Hf Hf O O O Hf Hf O O O Hf Hf O O Hf O O O O Hf O O Hf Hf Hf O O O O O O Hf O Hf O O O O O Hf O Hf Hf O Hf O Hf O O O O O O Hf O Hf O O O O O Hf Hf O O O O O O O O O O O O O In O O Nb In O O Nb In O Nb Nb O In O", "tags": "101011110110010110111010100010111101110000100001001010100100000101101100222222211122122112121111122112221122211121212121212121212211221212111211111111111111111111111111", "positions_angstrom": [[7.91, 2.563, 13.704], [9.276, 6.598, 9.043], [3.883, 10.263, 11.802], [2.996, 5.014, 5.326], [8.001, 2.558, 11.145], [8.236, 7.909, 12.482], [1.335, 6.081, 16.022], [9.954, 9.678, 11.855], [1.563, 6.036, 7.057], [8.634, 6.285, 10.47], [0.599, 0.116, 11.293], [9.256, 2.443, 7.611], [2.486, 1.594, 9.05], [7.393, 0.984, 15.837], [8.118, 1.306, 7.5], [7.592, 10.285, 11.076], [4.137, 7.652, 19.096], [5.619, 5.34, 8.597], [5.65, 1.47, 11.133], [3.177, 9.302, 10.703], [1.759, 4.452, 16.059], [3.418, 9.474, 7.58], [3.596, 2.165, 12.815], [8.483, 7.932, 8.525], [4.793, 2.193, 17.107], [4.455, 5.193, 6.029], [5.246, 6.572, 5.667], [1.819, 4.564, 6.394], [8.218, 1.17, 14.43], [4.248, 5.209, 7.687], [4.7, 1.021, 12.395], [1.259, 2.384, 9.78], [0.623, 10.07, 17.255], [0.152, 1.254, 10.206], [0.328, 7.123, 8.99], [6.285, 6.441, 11.953], [8.42, 9.503, 12.232], [1.792, 3.087, 11.136], [0.644, 3.569, 8.898], [4.739, 2.2, 7.743], [10.146, 8.079, 6.615], [4.772, 8.794, 7.004], [7.898, 6.423, 11.902], [6.522, 4.073, 8.078], [7.016, 1.912, 6.466], [3.622, 9.763, 9.183], [6.17, 6.789, 8.125], [5.507, 0.703, 13.756], [5.922, 2.996, 6.987], [5.887, 7.631, 6.752], [7.145, 1.275, 10.534], [8.675, 8.676, 7.099], [1.276, 0.903, 12.54], [8.685, 10.321, 7.148], [1.597, 9.607, 10.603], [0.257, 4.085, 6.29], [2.465, 3.141, 6.915], [8.36, 4.975, 12.58], [2.119, 8.528, 7.433], [7.323, 1.287, 8.914], [10.026, 3.853, 7.744], [3.101, 0.407, 6.847], [5.366, 3.873, 5.727], [5.252, 5.185, 11.745], [0.922, 7.451, 7.496], [7.606, 3.517, 12.419], [6.039, 3.88, 12.343], [9.201, 5.213, 8.144], [2.027, 2.347, 12.549], [5.207, 5.103, 10.116], [3.167, 1.871, 7.595], [7.318, 8.254, 6.261], [9.772, 2.494, 23.144], [8.417, 9.498, 24.605], [3.167, 5.994, 24.615], [8.417, 5.993, 24.606], [9.785, 5.993, 23.138], [7.116, 4.241, 24.244], [9.785, 9.495, 23.136], [7.009, 5.972, 20.694], [4.205, 9.444, 20.983], [4.406, 5.807, 20.947], [1.87, 7.743, 24.245], [7.122, 7.744, 24.236], [5.46, 9.332, 17.219], [8.359, 0.758, 22.654], [5.967, 2.496, 24.673], [0.415, 2.652, 19.424], [7.966, 7.854, 20.571], [3.109, 4.236, 22.664], [9.615, 4.332, 19.125], [1.862, 0.746, 24.252], [1.776, 2.5, 20.895], [7.07, 4.469, 18.512], [8.17, 10.294, 13.624], [2.542, 6.922, 16.775], [2.684, 7.994, 20.542], [0.715, 2.494, 24.674], [5.638, 4.242, 22.86], [5.736, 2.572, 19.056], [3.011, 4.273, 20.589], [4.533, 5.994, 23.142], [0.389, 4.241, 22.861], [5.977, 5.999, 24.664], [3.229, 9.927, 18.598], [9.514, 2.583, 21.006], [3.121, 7.746, 22.66], [5.637, 0.748, 22.86], [4.52, 2.495, 23.151], [1.596, 9.77, 20.592], [3.05, 0.8, 20.439], [4.358, 4.232, 18.85], [5.978, 9.492, 24.666], [8.742, 9.566, 17.982], [5.648, 7.746, 22.848], [9.503, 4.148, 15.399], [7.116, 0.747, 24.243], [6.989, 2.634, 20.696], [4.532, 9.496, 23.144], [10.413, 9.248, 19.135], [3.158, 2.497, 24.633], [0.384, 6.04, 19.402], [8.36, 4.235, 22.656], [8.175, 4.327, 20.604], [0.726, 5.998, 24.668], [1.328, 7.792, 19.02], [3.166, 9.497, 24.616], [4.305, 2.599, 20.882], [0.389, 0.748, 22.861], [3.108, 0.758, 22.665], [5.538, 6.014, 19.196], [3.41, 9.913, 15.888], [1.864, 4.241, 24.251], [8.409, 2.496, 24.624], [4.296, 7.57, 14.688], [0.399, 7.745, 22.851], [6.572, 7.786, 19.071], [8.372, 7.746, 22.651], [8.204, 0.873, 20.487], [8.949, 0.823, 17.271], [9.356, 9.474, 20.96], [0.725, 9.491, 24.667], [9.943, 0.842, 19.282], [9.615, 5.868, 21.083], [0.043, 6.08, 17.092], [6.885, 9.741, 20.429], [3.303, 7.814, 11.309], [7.52, 1.538, 18.523], [1.339, 6.572, 14.486], [5.316, 6.403, 17.088], [2.027, 1.888, 16.063], [2.245, 1.704, 18.619], [9.35, 7.459, 19.217], [5.277, 0.601, 15.776], [1.19, 3.153, 13.7], [5.04, 0.753, 19.42], [5.316, 9.326, 19.169], [2.924, 6.938, 13.132], [1.845, 6.076, 20.808], [10.233, 2.554, 17.36], [2.314, 0.253, 17.15], [3.047, 3.411, 17.329], [3.864, 5.271, 12.501], [4.234, 7.749, 16.461], [0.413, 2.932, 15.388], [1.68, 4.327, 18.937], [8.827, 4.651, 17.237], [9.726, 1.316, 15.139]]}, "structure_after_r2SCAN": {"cell_angstrom": [10.5, 10.5, 30.0], "elements": "O Si O O O O Si O O O Si O O O Si O O Si O Si O Si O O O Si O Si Si O Si Si O O O O Si O O O O O Si O O O O O Si Si Si Si O O O O O O O O Si O O Si Si Si O O Si O Si O Hf O O O Hf Hf Hf O O O Hf Hf O O O Hf Hf O O Hf O O O O Hf O O Hf Hf Hf O O O O O O Hf O Hf O O O O O Hf O Hf Hf O Hf O Hf O O O O O O Hf O Hf O O O O O Hf Hf O O O O O O O O O O O O O In O O Nb In O O Nb In O Nb Nb O In O", "tags": "101011110110010110111010100010111101110000100001001010100100000101101100222222211122122112121111122112221122211121212121212121212211221212111211111111111111111111111111", "positions_angstrom": [[8.161, 2.714, 13.603], [9.276, 6.598, 9.043], [4.056, 10.327, 11.807], [2.996, 5.014, 5.326], [8.078, 2.713, 11.054], [8.262, 8.042, 12.518], [1.686, 6.507, 15.938], [10.067, 9.712, 11.886], [1.563, 6.036, 7.057], [8.656, 6.362, 10.486], [0.713, 0.171, 11.368], [9.256, 2.443, 7.611], [2.486, 1.594, 9.05], [7.714, 1.295, 15.801], [8.118, 1.306, 7.5], [7.7, 10.456, 11.184], [4.54, 8.172, 18.927], [5.619, 5.34, 8.597], [5.722, 1.6, 11.064], [3.325, 9.362, 10.721], [2.072, 4.87, 15.922], [3.418, 9.474, 7.58], [3.726, 2.248, 12.778], [8.483, 7.932, 8.525], [5.196, 2.708, 16.95], [4.455, 5.193, 6.029], [5.246, 6.572, 5.667], [1.819, 4.564, 6.394], [8.547, 1.389, 14.394], [4.248, 5.209, 7.687], [4.842, 1.126, 12.354], [1.29, 2.405, 9.775], [0.962, 10.543, 17.166], [0.22, 1.27, 10.263], [0.328, 7.123, 8.99], [6.338, 6.532, 11.947], [8.536, 9.631, 12.299], [1.91, 3.142, 11.069], [0.644, 3.569, 8.898], [4.739, 2.2, 7.743], [10.146, 8.079, 6.615], [4.772, 8.794, 7.004], [7.946, 6.555, 11.918], [6.522, 4.073, 8.078], [7.016, 1.912, 6.466], [3.622, 9.763, 9.183], [6.17, 6.789, 8.125], [5.734, 0.874, 13.672], [5.922, 2.996, 6.987], [5.887, 7.631, 6.752], [7.23, 1.389, 10.527], [8.675, 8.676, 7.099], [1.371, 1.035, 12.582], [8.685, 10.321, 7.148], [1.742, 9.636, 10.775], [0.257, 4.085, 6.29], [2.465, 3.141, 6.915], [8.442, 5.121, 12.594], [2.119, 8.528, 7.433], [7.323, 1.287, 8.914], [10.026, 3.853, 7.744], [3.101, 0.407, 6.847], [5.366, 3.873, 5.727], [5.334, 5.251, 11.753], [0.922, 7.451, 7.496], [7.734, 3.656, 12.357], [6.154, 3.966, 12.352], [9.201, 5.213, 8.144], [2.168, 2.454, 12.494], [5.241, 5.132, 10.132], [3.167, 1.871, 7.595], [7.318, 8.254, 6.261], [10.22, 3.045, 22.997], [8.865, 10.049, 24.457], [3.614, 6.544, 24.467], [8.864, 6.544, 24.459], [10.232, 6.544, 22.99], [7.563, 4.792, 24.096], [10.232, 10.046, 22.988], [7.459, 6.528, 20.547], [4.633, 9.971, 20.833], [4.842, 6.353, 20.802], [2.318, 8.294, 24.097], [7.569, 8.295, 24.088], [5.822, 9.8, 17.08], [8.806, 1.309, 22.507], [6.415, 3.047, 24.525], [0.824, 3.175, 19.292], [8.36, 8.434, 20.428], [3.556, 4.787, 22.516], [10.014, 4.842, 18.964], [2.31, 1.297, 24.104], [2.205, 3.043, 20.752], [7.449, 4.984, 18.405], [8.448, 10.45, 13.706], [2.935, 7.274, 16.689], [3.113, 8.517, 20.392], [1.162, 3.045, 24.526], [6.085, 4.792, 22.712], [6.15, 3.112, 18.928], [3.433, 4.81, 20.437], [4.98, 6.545, 22.994], [0.836, 4.792, 22.714], [6.424, 6.55, 24.517], [3.619, 10.44, 18.489], [9.941, 3.132, 20.867], [3.569, 8.297, 22.513], [6.084, 1.299, 22.712], [4.968, 3.046, 23.004], [2.02, 10.3, 20.484], [3.472, 1.334, 20.294], [4.753, 4.76, 18.701], [6.426, 10.043, 24.518], [9.066, 10.098, 18.03], [6.095, 8.296, 22.7], [9.814, 4.572, 15.277], [7.563, 1.298, 24.096], [7.403, 3.17, 20.577], [4.98, 10.046, 22.996], [10.836, 9.77, 19.063], [3.606, 3.048, 24.485], [0.802, 6.555, 19.263], [8.807, 4.786, 22.508], [8.6, 4.863, 20.467], [1.173, 6.548, 24.521], [1.744, 8.315, 18.893], [3.614, 10.048, 24.468], [4.741, 3.133, 20.731], [0.836, 1.299, 22.713], [3.555, 1.308, 22.518], [5.967, 6.545, 19.058], [3.723, 10.304, 15.797], [2.311, 4.792, 24.103], [8.856, 3.047, 24.476], [4.612, 7.922, 14.576], [0.847, 8.296, 22.704], [6.969, 8.329, 18.943], [8.82, 8.297, 22.503], [8.616, 1.413, 20.356], [9.328, 1.285, 17.191], [9.766, 10.022, 20.852], [1.172, 10.042, 24.52], [10.372, 1.367, 19.181], [10.084, 6.344, 20.943], [0.406, 6.558, 16.992], [7.285, 10.301, 20.3], [3.557, 7.864, 11.233], [7.945, 2.11, 18.409], [1.622, 7.013, 14.42], [5.744, 6.899, 16.958], [2.389, 2.323, 15.936], [2.648, 2.204, 18.479], [9.776, 7.981, 19.129], [5.592, 1.04, 15.686], [1.407, 3.392, 13.585], [5.455, 1.285, 19.245], [5.716, 9.858, 19.014], [3.21, 7.157, 13.095], [2.286, 6.597, 20.654], [10.611, 3.013, 17.242], [2.658, 0.718, 17.021], [3.445, 3.885, 17.172], [3.984, 5.362, 12.58], [4.593, 8.176, 16.336], [0.711, 3.355, 15.305], [2.09, 4.838, 18.789], [9.171, 5.179, 17.102], [10.042, 1.666, 15.077]]}, "run_times": ["melt and quench of 2 cells with the learned potential PET-MAD, 64 runs (168 atoms): 4,223 to 6,777 s each on 4 vCPUs (AMD EPYC).", "r²SCAN relaxation, 127 runs (168 atoms): 143 to 1,041 s each on 16 vCPUs (AMD EPYC, Intel Xeon).", "HSE06 single point, 4 runs (168 atoms): 606 to 761 s each on 16 vCPUs (AMD EPYC, Intel Xeon)."]}